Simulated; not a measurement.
{"formula": "Ag5Al3", "space_group": "Pmm2", "property": "electric field gradients and quadrupole couplings", "method": {"name": "r²SCAN", "program": "dft", "known_error": "In our tests on 74 crystals, 83 quadrupole couplings of various elements lay typically 10% from the measured ones, and within 25% four times in five, though small ones can be far off."}, "notes": ["The gradients are for atoms at rest. Vzz is the tensor's principal value of largest size. A coupling is the size of eQVzz/h, for the isotope's tabulated quadrupole moment Q (Stone, IAEA, INDC(NDS)-0833, 2021). A site's number counts its element's sites in the structure's order."], "caution": "Some of these results are doubtful; see the notes after them.", "values": {"sites": {"Ag1": {"Vzz_1e21_V_per_m2": -2.67, "asymmetry": 0.04}, "Ag2": {"Vzz_1e21_V_per_m2": -3.21, "asymmetry": 0.29}, "Ag3": {"Vzz_1e21_V_per_m2": -1.26, "asymmetry": 0.68}, "Ag4": {"Vzz_1e21_V_per_m2": 0.63, "asymmetry": 0.56}, "Al1": {"Vzz_1e21_V_per_m2": 0.75, "asymmetry": 0.71, "Vzz_axis": "along b (towards a neighbouring Ag)", "isotope": "27Al", "quadrupole_coupling_size_MHz": 2.66, "highest_NQR_line_MHz": 0.739}, "Al2": {"Vzz_1e21_V_per_m2": -0.82, "asymmetry": 0.54, "Vzz_axis": "along c (towards a neighbouring Ag)", "isotope": "27Al", "quadrupole_coupling_size_MHz": 2.89, "highest_NQR_line_MHz": 0.826}}}, "structure": {"cell": {"a": 3.941, "b": 5.944, "c": 5.65}, "sites": [["Ag", "1a", 0, 0, 0], ["Ag", "1a", 0, 0, 0.491], ["Ag", "1b", 0, 0.5, 0.0227], ["Ag", "2h", 0.5, 0.2571, 0.74], ["Al", "1b", 0, 0.5, 0.5109], ["Al", "2h", 0.5, 0.247, 0.2438]], "relaxed_in": "r²SCAN", "starting_structure": "a calculated one from the Alexandria database"}, "ground_state": {"method": "r²SCAN", "program": "dft", "energy_above_hull_meV_per_atom": 37, "magnetic_order": "none"}, "notes_on_the_results": {"notes": ["By Löwdin's projections, Al1's p orbital along the axis of Vzz holds 0.85 electrons, and the two across it 0.86 each on average; Al2's p orbital along the axis of Vzz holds 0.94 electrons, and the two across it 0.79 each on average. These counts move charge from anions to cations, so they compare only between sites with like neighbours, and to about 0.03 electron. In our tests an imbalance of under 0.2 electron followed the gradient poorly.", "At Ag1, Ag2, Ag3 and Ag4, a coarser mesh of k-points may change the gradient by up to a quarter, or by 0.04 × 10²¹ V/m² where it is small.", "The remaining notes are on the crystal's structure and ground state.", "Another structure of this formula, one from Alexandria in space group C2/m, lies 16 meV per atom below the crystal."]}, "run_times": {"this_property": ["r²SCAN single point with electric field gradients, 2 runs (8 atoms): 14 s (1,404 k-points) and 15 s (3,000 k-points) on 16 vCPUs.", "r²SCAN single point (8 atoms, 648 k-points): 63 s on 4 vCPUs (Intel Xeon).", "Together these used 12 vCPU-minutes."]}}